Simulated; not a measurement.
{"formula": "Sc5MnCu4", "space_group": "P4/mmm", "property": "altermagnetism and spin splitting", "method": {"name": "r²SCAN", "program": "dft", "known_error": "Its classing of a given order agreed with a second analysis for all 137 antiferromagnets in our tests, so it is as sure as the calculated order and structure."}, "notes": ["In the calculated order, spins are opposed in half of the Mn–Mn pairs at 3.23 Å and in all at 4.57 Å. The real crystal's pattern can be another.", "The remaining notes are on the crystal's structure and ground state.", "r²SCAN can give a metal moments that are too large, or that the real one lacks, and can choose the wrong order."], "caution": "The crystal's structure or ground state is in some doubt; see the notes after the results.", "structure": {"cell": {"a": 3.232, "c": 16.703}, "sites": [["Sc", "1a", 0, 0, 0], ["Sc", "2g", 0, 0, 0.1944], ["Sc", "2g", 0, 0, 0.3889], ["Mn", "1d", 0.5, 0.5, 0.5], ["Cu", "2h", 0.5, 0.5, 0.0957], ["Cu", "2h", 0.5, 0.5, 0.2934]], "relaxed_in": "r²SCAN", "starting_structure": "a calculated one from the Alexandria database"}, "values": {"is_altermagnet": false, "largest_spin_moment_within_a_sphere_μB": 3.95}, "ground_state": {"method": "r²SCAN", "program": "dft", "energy_above_hull_meV_per_atom": 24, "magnetic_order": "antiferromagnetic"}, "notes_on_the_results": {"notes": ["It isn't an altermagnet, since a translation takes one spin's atoms to the other's, which makes the two spins' bands the same at every k-point. None of the orders that were searched is one.", "The remaining notes are on the crystal's structure and ground state.", "In its magnetic order, a distortion strains the crystal by up to 0.7%, which is averaged out in the structure that is given."]}}